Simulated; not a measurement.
{"formula": "KRhH2F8", "space_group": "P-1", "property": "orbital make-up of the electronic states", "method": {"name": "r²SCAN+rVV10, with Löwdin's projections of the states", "program": "our DFT code", "known_error": "In our tests on 61 crystals, our DFT code and VASP agreed within 0.05 eV on a centre and 1 point on a share nine times in ten, but another choice of orbitals often changes a share by 10 to 60% of itself, and typically moves a centre by 0.1 eV, or by 0.3 for an early metal's d and 0.7 for a metal's p."}, "notes": ["Our DFT code projects the states on free atoms' orbitals, made orthogonal by Löwdin's method, and our own script averages over energy, so counts and shares are approximate.", "A shell's centre is the mean energy of the middle 80% of its filled states, over all its element's atoms, and its marks are the means around their 10% and 90% points. Its count includes its share of the bonds, so a formally empty shell has one too.", "What a shell has below the lowest energy that is counted, as in the 2s bands of N, O and F, is left out, so its count can be short.", "Energies are from the valence-band top, and states are counted down to −12 eV, or −17 for K 3p. A shell may have gaps between its marks, so its centre is a mean and needn't be a level. Weight in a distant band can pull a mark far out, and the centre too.", "The shares of the highest filled and the lowest empty state are means over any states that are degenerate with them. Those within 0.3 eV can differ, since a flatter band nearby can outweigh that state.", "The rest of the states lies in shells that aren't named, such as most elements' outer s, or in no orbital, as between the atoms. Most metals' empty p shells aren't projected on, so their neighbours' counts and shares take in part of that weight.", "The remaining notes are on the crystal's structure and ground state.", "Without a U, the gap in r²SCAN+rVV10 of a compound with moments on an open d shell can be several times too narrow.", "r²SCAN+rVV10 can choose the wrong magnetic order, or give one to a crystal that really has none."], "caution": "The crystal's structure or ground state is in some doubt; see the notes after the results.", "values": {"filled_shells": {"K 3p": {"electrons_per_atom": 6.0, "centre_eV": -10.53, "lower_mark_eV": -10.6, "upper_mark_eV": -10.5}, "Rh 4d": {"electrons_per_atom": 6.3, "centre_eV": -4.64, "lower_mark_eV": -6.9, "upper_mark_eV": -0.5}, "H 1s": {"electrons_per_atom": 0.2, "centre_eV": -6.85, "lower_mark_eV": -7.3, "upper_mark_eV": -6.0}, "F 2p": {"electrons_per_atom": 5.5, "centre_eV": -3.41, "lower_mark_eV": -6.3, "upper_mark_eV": -1.9}}, "shares_within_0.3_eV_of_the_valence_band_top_percent": {"Rh 4d": 52, "F 2p": 47, "the rest": 2}, "shares_within_0.3_eV_of_the_conduction_band_bottom_percent": {"Rh 4d": 56, "F 2p": 42, "the rest": 2}, "shares_of_the_highest_filled_state_percent": {"Rh 4d": 50, "F 2p": 48, "the rest": 2}, "shares_of_the_lowest_empty_state_percent": {"Rh 4d": 58, "F 2p": 40, "the rest": 2}}, "structure": {"cell": {"a": 4.79, "b": 4.739, "c": 7.482, "alpha": 97.58, "beta": 90.32, "gamma": 110.29}, "sites": [["K", "1a", 0, 0, 0], ["Rh", "1b", 0, 0, 0.5], ["H", "2i", 0.43, 0.6629, 0.2001], ["F", "2i", 0.23, 0.7637, 0.4971], ["F", "2i", 0.2417, 0.2186, 0.331], ["F", "2i", 0.2388, 0.2616, 0.7011], ["F", "2i", 0.3059, 0.6491, 0.0976]], "relaxed_in": "r²SCAN+rVV10", "starting_structure": "a calculated one from the Alexandria database"}, "ground_state": {"method": "r²SCAN+rVV10", "program": "our DFT code", "energy_above_hull_meV_per_atom": 37, "magnetic_order": "antiferromagnetic"}, "notes_on_the_results": {"notes": ["The highest energy at which K 3p holds most of the states is −10.48 eV, and the next band begins 3.00 eV above that.", "The remaining notes are on the crystal's structure and ground state.", "The ground state leaves out spin–orbit coupling, which is strong on Rh, and can change or remove the moments, and with them the order and any gap."]}, "run_times": {"this_property": ["Our DFT code, r²SCAN+rVV10 single point with density of states (24 atoms, 96 k-points, 704-point k-mesh for the density of states, spin-polarised): 94 s on 16 vCPUs (AMD EPYC)."]}}